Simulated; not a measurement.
{"formula": "Na3In(PO4)2", "space_group": "P2_1/c", "property": "Bader charges", "method": {"name": "r²SCAN, with Bader's analysis of the density", "program": "our DFT code", "known_error": "In our tests on over 100 crystals, our DFT code's and VASP's mean charges of an element differed by 0.01 e in the median, and by about 0.3 e at most, in perchlorates, where our DFT code's match a calculation with all the electrons."}, "notes": ["Sites are numbered by element in the order of the structure's list, and are given only where an element's atoms differ by 0.05 e or more.", "A Bader charge is not an oxidation state: in a salt it's usually smaller, and in an alloy it also counts how the atoms share the space.", "Our own script averages the atoms' charges, and gives any maximum of the density on a bond between two like atoms of a non-metal or metalloid to those atoms.", "The remaining notes are on the crystal's structure and ground state.", "The gap in r²SCAN is typically 20 to 30% too narrow, by our tests."], "structure": {"cell": {"a": 5.135, "b": 18.251, "c": 8.596, "beta": 124.58}, "sites": [["Na", "4e", 0.0526, 0.0494, 0.2938], ["Na", "4e", 0.3077, 0.6261, 0.0175], ["Na", "4e", 0.3979, 0.1929, 0.6983], ["In", "4e", 0.2035, 0.1278, 0.9869], ["P", "4e", 0.0836, 0.7137, 0.2815], ["P", "4e", 0.4864, 0.5364, 0.7159], ["O", "4e", 0.0189, 0.6715, 0.1119], ["O", "4e", 0.0815, 0.7018, 0.7519], ["O", "4e", 0.1767, 0.1944, 0.1851], ["O", "4e", 0.1803, 0.567, 0.5396], ["O", "4e", 0.2239, 0.0641, 0.7823], ["O", "4e", 0.4162, 0.6971, 0.4613], ["O", "4e", 0.4802, 0.0618, 0.6064], ["O", "4e", 0.4922, 0.049, 0.2122]], "relaxed_in": "r²SCAN", "starting_structure": "a measured one from the Crystallography Open Database"}, "values": {"mean_charges_e": {"Na": 0.89, "In": 2.1, "P": 3.86, "O": -1.56}, "charges_of_unlike_sites_e": {"O1": -1.6, "O2": -1.55, "O3": -1.55, "O4": -1.54, "O5": -1.55, "O6": -1.54, "O7": -1.6, "O8": -1.56}, "mean_basin_volumes_Å3": {"Na": 8.3, "In": 11.5, "P": 2.8, "O": 15.5}}, "ground_state": {"method": "r²SCAN", "program": "our DFT code", "energy_above_hull_meV_per_atom": 0, "magnetic_order": "none"}, "run_times": {"this_property": ["Our DFT code, r²SCAN single point with Bader charges (56 atoms, 72 k-points): 58 s on 16 vCPUs (AMD EPYC)."]}}